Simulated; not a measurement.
{"formula": "HgSnSe", "space_group": "R3m", "property": "spin–orbit splittings at the band edges", "method": {"name": "r²SCAN with spin–orbit coupling", "program": "dft", "known_error": "In our tests on 11 semiconductors with no atom heavier than tellurium, r²SCAN's split-off energies were typically 5% under the measured ones (in Carrier and Wei, arXiv:cond-mat/0403409), while its gaps are usually too narrow, and its spin splittings have had only one test against measurement (Sakano et al., arXiv:1205.3005)."}, "notes": ["The bands, and so the gap, were made self-consistent with spin–orbit coupling, with no atom moved.", "Coordinates of k are in the reciprocal axes of the conventional cell.", "The remaining notes are on the crystal's structure and ground state.", "The gap in r²SCAN+rVV10 is typically 20 to 30% too narrow, by our tests."], "structure": {"cell": {"a": 3.761, "c": 25.84}, "sites": [["Hg", "3a", 0, 0, 0], ["Sn", "3a", 0, 0, 0.1428], ["Se", "3a", 0, 0, 0.8714]], "relaxed_in": "r²SCAN+rVV10", "starting_structure": "a calculated one from the Alexandria database"}, "values": {"r²SCAN_gap_without_the_coupling_eV": 1.48, "r²SCAN_gap_with_the_coupling_eV": 1.42, "valence_top_at": "near k = (0.14, 0.14, 0)", "conduction_bottom_at": "near k = (0.01, 0.5, 0.94)", "valence_spin_splitting_meV": 36, "conduction_spin_splitting_meV": 8, "conduction_spin_splitting_coefficient_α_eV_Å": 0.28}, "ground_state": {"method": "r²SCAN+rVV10", "program": "dft", "energy_above_hull_meV_per_atom": 193, "magnetic_order": "none"}, "notes_on_the_results": {"notes": ["Without the coupling, neither edge is a threefold level that lies clear of the other bands, so no split-off energy is given.", "Spins at the valence edge: the band's two branches lie 36 meV apart. The edge is a valley away from the k-points at which time reversal makes them meet, so it has no linear coefficient. Of such points the band comes nearest to the edge at Γ, 167 meV lower, near which its branches part by 2αk, with α of 0.34 eV Å across [0 0 1] and next to nothing along it.", "Spins at the conduction edge: the band's two branches lie 7.9 meV apart. The edge lies 0.016 Å⁻¹ from the zone-boundary point k = (0, 0.5, 1), where time reversal makes them meet, and 2.2 meV lower than the band there. Near that point they part by 2αk, with a linear coefficient α of 0.28 eV Å roughly along [1 2 −1], 0.12 along [1 0 0], and next to nothing at right angles to both. The spins mix Rashba's pattern with Dresselhaus's. Their component along any one axis makes up at most 84% of their squared length, with each direction of k weighted by its splitting squared. The points that are equivalent to it, or nearly, have other axes, and over them all the share is 50%. Rashba's pattern makes up 57% of the spins' squared length, with the same weights.", "The remaining notes are on the crystal's structure and ground state.", "Another structure of this formula, one from Alexandria in space group Cmme, lies 150 meV per atom below the crystal."]}, "run_times": {"this_property": ["r²SCAN single point, 2 runs (3 atoms): 5 s (100 k-points) and 7 s (432 k-points) on 4 vCPUs (AMD EPYC).", "r²SCAN single point with band energies, 3 runs (3 atoms, 100 k-points): from 6 s (bands at 11 k-points) to 9 s (bands at 62 k-points) on 4 vCPUs (AMD EPYC), summing to 23 s.", "r²SCAN+SOC single point with band energies (3 atoms, 100 k-points, with a search for the band edges over many further k-points): 18 s on 4 vCPUs (AMD EPYC).", "Together these used 3.5 vCPU-minutes."]}}